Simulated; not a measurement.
{"material": "amorphous SiO₂/largely crystalline HfO₂ with an oxide layer of 75% Ti and 25% In", "family": "dipole layers between amorphous silica and largely crystalline hafnia", "design": {"dopant": "In", "codopant": "Ti", "share": 75}, "added_cations_1e14_per_cm2": {"In": 1.81, "Ti": 5.44}, "method": "Learned potentials made this structure. NEP89 quenched the two films, and PET-MAD relaxed them, and then, with every mass set to 25 u, melted the middle of the stack at 5000 K, held it at 3200 K for 4.5 ps, cooled it to 1400 K in 9 ps and then to 100 K, and relaxed it. r²SCAN at 500 eV (PAW, Γ point, dipole correction) then relaxed it for up to 12 steps, towards 0.12 eV/Å. Atoms tagged 0 stayed where the potentials put them, and those tagged 2 moved as one body. The undoped stacks' and crystalline oxides' values were calculated beforehand in the DFT code, with the same PAW files. A threshold shift is the vacuum step of a blank, which is the same stack with a layer of HfO₂, less this stack's.", "check_against_measurements": "This method missed its check: for six elements, differences between mean shifts were 0.32 V off, where 0.25 was allowed and predicting no change gives 0.44. That supports a large change's direction, and not its size. The other quantities are unchecked. No measured shift was compared for In. Measured with Ti alone, in other stacks: about +0.25 V for 1 nm of its oxide (Maeng et al., Applied Physics Letters 96, 082905, 2010).", "limits": "There is no silicon channel, gate metal or fixed charge, and the layer was put at the interface by hand. The potentials have no explicit long-range electrostatics. PET-MAD's energies favour large dipoles more than r²SCAN's do, so it probably exaggerates differences between layers. The slab's free faces can set its gap. The melt's height is fixed by an assumed volume for each oxide, which the added thickness mostly repeats.", "note": "This is one small glass. Its step scatters from glass to glass by 0.6 to 1.2 V, depending on the layer, so only the mean of many is a prediction. A state's shares are as the DFT code divides it among the atoms, and another division would give other shares.", "zero_of_the_shifts": "The blank only adds HfO₂ to HfO₂, which should shift nothing, yet its vacuum step lies 0.26 ± 0.05 V from that of the stack with no layer, for an unknown cause. So the zero of these shifts is unsure by about that much, and those from the blank were mostly more negative than the measured ones. This layer's mean shift is negative from the blank and positive from the stack with no layer, so the calculation doesn't show which way it moves a threshold.", "threshold_shift_of_all_cells_V": {"mean": -0.133, "standard_error": 0.06, "cells": 127, "mean_from_the_stack_with_no_layer": 0.128}, "r2SCAN": {"vacuum_step_hafnia_less_silica_eV": -1.611, "slab_gap_eV": 3.204, "highest_filled_state_shares": {"O": 0.95, "Si": 0.0, "Hf": 0.05, "Ti": 0.0, "In": 0.0}, "lowest_empty_state_shares": {"O": 0.21, "Si": 0.0, "Hf": 0.01, "Ti": 0.75, "In": 0.02}, "threshold_shift_V": 0.66, "largest_force_left_eV_per_angstrom": 0.062, "dopants": {"In": {"effective_coordination_number": 4.53, "oxygen_bond_angstrom": 2.128, "share_of_its_oxygens_on_Si": 0.6, "share_of_its_oxygens_on_Hf": 0.3}, "Ti": {"effective_coordination_number": 4.08, "oxygen_bond_angstrom": 1.842, "share_of_its_oxygens_on_Si": 0.37, "share_of_its_oxygens_on_Hf": 0.37}}, "Si_O_Si_bridges": 42, "oxygens_on_one_Si": 12, "O_O_bonds": 0}, "structure_from_the_learned_potentials": {"cell_angstrom": [10.5, 10.5, 29.0], "elements": "O O O O Si O O Si O O O Si O O Si O O Si O O O O O O O O O O Si O Si O Si O O Si O Si O O O O Si O Si O O Si O O Si Si Si O O Si O O O O O Si Si O Si Si O Si Si Si O O O O O O O O O O Hf Hf Hf Hf Hf O Hf O O Hf Hf O O O O O O O O Hf O O O Hf Hf O Hf O O Hf Hf O Hf O O Hf O O O O O O Hf O O Hf Hf Hf O O Hf Hf Hf O Hf O O O O O O O O O O O Ti O O O O Ti O O In O In Ti O O Ti O O O Ti O Ti", "tags": "01000010101100001000110010110110011101110110101010101000111111100011011021212121222121112212122222112212122111122221211112211211211122221111122111111111111111111111111", "positions_angstrom": [[1.927, 1.31, 7.777], [7.841, 3.501, 18.208], [3.949, 4.829, 6.006], [0.362, 1.265, 5.656], [1.901, 1.433, 6.144], [4.692, 8.739, 5.522], [6.11, 6.436, 12.775], [2.369, 4.428, 6.136], [5.366, 0.771, 14.001], [0.579, 6.617, 7.58], [10.307, 8.335, 10.152], [5.296, 5.341, 11.821], [9.398, 4.539, 7.357], [5.057, 4.369, 8.206], [8.849, 8.543, 6.201], [2.846, 0.21, 5.63], [1.005, 10.18, 11.83], [0.757, 1.27, 8.893], [10.086, 7.746, 5.48], [2.122, 8.178, 6.001], [7.243, 8.92, 12.567], [8.732, 4.215, 11.416], [7.41, 8.107, 5.568], [7.438, 3.297, 8.582], [5.374, 2.467, 9.88], [5.612, 6.641, 6.815], [4.8, 7.896, 9.627], [2.378, 8.209, 10.729], [5.364, 5.053, 6.776], [10.143, 6.296, 12.129], [9.403, 1.052, 16.054], [6.166, 9.104, 7.64], [8.04, 3.655, 7.105], [0.258, 4.453, 13.878], [0.109, 5.066, 9.702], [8.892, 8.057, 9.412], [9.86, 1.13, 8.089], [0.035, 0.992, 11.714], [4.095, 1.48, 11.808], [9.062, 0.297, 11.606], [2.357, 2.89, 5.582], [7.802, 9.129, 10.013], [5.929, 8.082, 13.033], [6.804, 4.389, 6.294], [0.096, 6.089, 13.666], [1.598, 4.3, 7.591], [4.62, 8.511, 12.165], [5.981, 8.136, 6.332], [6.62, 0.686, 11.402], [1.528, 5.65, 5.381], [5.231, 1.13, 10.72], [9.491, 1.085, 6.502], [6.064, 3.775, 9.322], [8.904, 10.156, 6.05], [3.611, 9.394, 7.828], [0.962, 7.053, 6.062], [6.509, 5.121, 16.419], [1.214, 10.228, 9.297], [8.533, 6.556, 9.969], [0.449, 1.903, 10.36], [6.144, 4.838, 10.55], [7.699, 9.981, 11.399], [3.88, 7.698, 10.954], [8.875, 8.168, 7.776], [4.966, 9.235, 8.719], [0.256, 5.11, 8.095], [3.949, 6.108, 11.33], [9.479, 5.502, 10.826], [3.306, 9.262, 6.228], [1.123, 9.208, 10.511], [4.883, 10.48, 9.687], [8.444, 2.309, 6.282], [2.677, 6.635, 23.557], [4.261, 0.097, 18.037], [2.673, 1.386, 23.56], [2.632, 0.24, 19.976], [6.174, 9.075, 23.616], [4.355, 2.987, 17.89], [4.422, 1.425, 21.606], [9.547, 4.243, 16.279], [9.675, 5.264, 22.086], [4.425, 2.679, 23.19], [0.926, 7.927, 23.187], [9.704, 4.332, 18.365], [7.924, 7.928, 23.187], [8.87, 1.178, 17.651], [0.94, 6.965, 19.504], [9.616, 0.328, 19.924], [7.924, 1.428, 21.605], [0.925, 2.677, 23.188], [0.89, 1.721, 19.553], [2.675, 9.076, 23.619], [7.931, 8.764, 18.088], [0.926, 4.149, 21.799], [0.921, 1.427, 21.604], [2.675, 3.827, 23.617], [9.674, 6.632, 23.558], [7.922, 6.678, 21.603], [9.75, 8.153, 19.746], [2.539, 9.592, 18.126], [6.173, 6.634, 23.557], [9.675, 3.823, 23.611], [2.593, 5.538, 19.94], [2.677, 0.014, 22.091], [9.73, 9.688, 18.16], [6.174, 1.386, 23.56], [6.175, 5.264, 22.086], [9.643, 2.894, 19.917], [9.734, 5.625, 19.955], [8.015, 7.145, 19.484], [4.352, 1.616, 19.477], [7.924, 9.401, 21.8], [6.175, 0.014, 22.09], [9.675, 9.072, 23.611], [6.175, 3.826, 23.614], [7.972, 1.856, 19.497], [4.423, 6.676, 21.6], [0.997, 5.768, 17.835], [5.079, 7.91, 17.544], [2.703, 2.377, 14.054], [6.223, 5.54, 19.819], [4.424, 4.149, 21.8], [4.424, 7.926, 23.188], [10.483, 1.971, 12.973], [2.203, 4.079, 16.118], [7.925, 2.679, 23.188], [6.096, 9.544, 18.253], [5.938, 4.226, 18.274], [4.425, 9.399, 21.801], [4.269, 5.521, 18.014], [2.635, 4.208, 18.182], [4.487, 6.868, 19.48], [9.676, 0.014, 22.088], [0.929, 9.4, 21.801], [2.675, 5.264, 22.087], [7.924, 4.15, 21.798], [6.294, 0.299, 19.826], [6.142, 8.07, 19.789], [5.405, 2.978, 15.161], [4.397, 5.931, 15.089], [0.842, 3.192, 18.157], [9.675, 1.382, 23.56], [0.924, 6.675, 21.603], [9.518, 6.593, 14.857], [1.433, 6.838, 14.147], [8.507, 6.128, 17.745], [8.409, 5.478, 15.927], [1.028, 0.374, 18.024], [2.782, 8.057, 19.407], [7.627, 4.581, 14.269], [0.761, 8.33, 17.782], [4.473, 7.564, 15.83], [2.877, 8.389, 16.258], [9.664, 9.969, 16.092], [8.986, 3.336, 13.245], [2.688, 2.781, 19.735], [1.107, 7.118, 16.117], [5.788, 4.724, 14.735], [6.447, 0.302, 16.682], [0.246, 1.9, 15.727], [1.281, 3.175, 14.947], [5.017, 4.098, 12.87], [8.257, 1.648, 14.964], [6.069, 2.757, 19.745], [4.328, 2.246, 13.435], [5.633, 8.306, 14.616], [6.418, 1.351, 15.299]]}, "structure_after_r2SCAN": {"cell_angstrom": [10.5, 10.5, 29.0], "elements": "O O O O Si O O Si O O O Si O O Si O O Si O O O O O O O O O O Si O Si O Si O O Si O Si O O O O Si O Si O O Si O O Si Si Si O O Si O O O O O Si Si O Si Si O Si Si Si O O O O O O O O O O Hf Hf Hf Hf Hf O Hf O O Hf Hf O O O O O O O O Hf O O O Hf Hf O Hf O O Hf Hf O Hf O O Hf O O O O O O Hf O O Hf Hf Hf O O Hf Hf Hf O Hf O O O O O O O O O O O Ti O O O O Ti O O In O In Ti O O Ti O O O Ti O Ti", "tags": "01000010101100001000110010110110011101110110101010101000111111100011011021212121222121112212122222112212122111122221211112211211211122221111122111111111111111111111111", "positions_angstrom": [[1.927, 1.31, 7.777], [8.087, 3.639, 18.097], [3.949, 4.829, 6.006], [0.362, 1.265, 5.656], [1.901, 1.433, 6.144], [4.692, 8.739, 5.522], [6.255, 6.508, 12.686], [2.369, 4.428, 6.136], [5.648, 0.86, 13.934], [0.579, 6.617, 7.58], [10.378, 8.317, 10.134], [5.407, 5.398, 11.785], [9.398, 4.539, 7.357], [5.057, 4.369, 8.206], [8.849, 8.543, 6.201], [2.846, 0.21, 5.63], [1.069, 10.186, 11.822], [0.757, 1.27, 8.893], [10.086, 7.746, 5.48], [2.122, 8.178, 6.001], [7.343, 8.996, 12.5], [8.8, 4.276, 11.447], [7.41, 8.107, 5.568], [7.438, 3.297, 8.582], [5.356, 2.498, 9.868], [5.612, 6.641, 6.815], [4.834, 7.898, 9.628], [2.436, 8.226, 10.733], [5.364, 5.053, 6.776], [10.274, 6.355, 12.076], [9.665, 1.198, 15.95], [6.166, 9.104, 7.64], [8.04, 3.655, 7.105], [0.52, 4.542, 13.789], [0.134, 5.077, 9.695], [8.949, 8.086, 9.406], [9.86, 1.13, 8.089], [0.15, 1.032, 11.716], [4.2, 1.485, 11.832], [9.147, 0.398, 11.649], [2.357, 2.89, 5.582], [7.923, 9.224, 9.978], [6.048, 8.145, 12.966], [6.804, 4.389, 6.294], [0.35, 6.176, 13.569], [1.598, 4.3, 7.591], [4.698, 8.546, 12.155], [5.981, 8.136, 6.332], [6.715, 0.758, 11.305], [1.528, 5.65, 5.381], [5.285, 1.148, 10.689], [9.491, 1.085, 6.502], [6.074, 3.787, 9.309], [8.904, 10.156, 6.05], [3.611, 9.394, 7.828], [0.962, 7.053, 6.062], [6.745, 5.294, 16.339], [1.218, 10.231, 9.292], [8.567, 6.6, 9.987], [0.518, 1.931, 10.349], [6.214, 4.879, 10.5], [7.808, 10.073, 11.357], [3.934, 7.716, 10.969], [8.875, 8.168, 7.776], [4.966, 9.235, 8.719], [0.256, 5.11, 8.095], [4.022, 6.132, 11.361], [9.536, 5.552, 10.824], [3.306, 9.262, 6.228], [1.172, 9.213, 10.509], [4.896, 10.482, 9.69], [8.444, 2.309, 6.282], [2.942, 6.795, 23.433], [4.531, 0.232, 17.915], [2.938, 1.546, 23.436], [2.9, 0.391, 19.846], [6.44, 9.235, 23.491], [4.61, 3.128, 17.77], [4.687, 1.585, 21.481], [9.753, 4.371, 16.171], [9.941, 5.424, 21.961], [4.69, 2.839, 23.065], [1.192, 8.087, 23.063], [9.955, 4.471, 18.252], [8.189, 8.088, 23.063], [9.142, 1.329, 17.541], [1.2, 7.114, 19.38], [9.876, 0.481, 19.801], [8.19, 1.588, 21.48], [1.191, 2.837, 23.064], [1.15, 1.864, 19.43], [2.941, 9.236, 23.495], [8.186, 8.901, 17.977], [1.192, 4.309, 21.675], [1.186, 1.587, 21.479], [2.941, 3.987, 23.493], [9.939, 6.792, 23.433], [8.188, 6.838, 21.478], [10.02, 8.309, 19.626], [2.809, 9.729, 17.994], [6.439, 6.794, 23.433], [9.941, 3.983, 23.486], [2.844, 5.689, 19.816], [2.943, 0.174, 21.966], [9.984, 9.827, 18.037], [6.44, 1.546, 23.436], [6.44, 5.424, 21.962], [9.896, 3.047, 19.797], [9.996, 5.777, 19.834], [8.276, 7.303, 19.377], [4.609, 1.764, 19.35], [8.19, 9.561, 21.675], [6.44, 0.174, 21.966], [9.941, 9.232, 23.486], [6.441, 3.986, 23.49], [8.228, 2.006, 19.384], [4.688, 6.836, 21.476], [1.25, 5.916, 17.71], [5.315, 8.055, 17.478], [2.969, 2.376, 14.104], [6.483, 5.698, 19.697], [4.69, 4.309, 21.676], [4.69, 8.086, 23.063], [10.706, 2.028, 12.958], [2.451, 4.245, 16.011], [8.191, 2.839, 23.064], [6.354, 9.68, 18.16], [6.189, 4.368, 18.174], [4.69, 9.559, 21.676], [4.522, 5.671, 17.896], [2.889, 4.352, 18.072], [4.749, 7.023, 19.362], [9.942, 0.174, 21.964], [1.194, 9.56, 21.677], [2.941, 5.424, 21.963], [8.19, 4.31, 21.674], [6.559, 0.453, 19.71], [6.399, 8.229, 19.705], [5.697, 3.076, 15.113], [4.613, 5.997, 14.994], [1.099, 3.338, 18.049], [9.941, 1.542, 23.436], [1.189, 6.835, 21.479], [9.828, 6.718, 14.797], [1.704, 6.928, 13.99], [8.759, 6.277, 17.642], [8.645, 5.638, 15.837], [1.296, 0.502, 17.914], [3.036, 8.207, 19.282], [7.861, 4.757, 14.198], [1.014, 8.473, 17.649], [4.701, 7.613, 15.78], [3.122, 8.475, 16.142], [9.915, 10.112, 15.967], [9.222, 3.412, 13.244], [2.948, 2.932, 19.618], [1.339, 7.247, 15.973], [6.032, 4.826, 14.666], [6.754, 0.439, 16.608], [0.502, 2.062, 15.676], [1.55, 3.289, 14.867], [5.198, 4.151, 12.84], [8.529, 1.812, 14.863], [6.316, 2.912, 19.641], [4.558, 2.31, 13.4], [5.828, 8.372, 14.559], [6.693, 1.469, 15.218]]}, "run_times": ["melt and quench of 2 cells with the learned potential PET-MAD, 64 runs (167 atoms): 2,274 to 6,223 s each on 4 vCPUs (AMD EPYC, Intel Xeon).", "r²SCAN relaxation, 128 runs (167 atoms): 106 to 886 s each on 16 vCPUs (AMD EPYC, Intel Xeon).", "HSE06 single point, 4 runs (167 atoms): 436 to 831 s each on 16 vCPUs (AMD EPYC, Intel Xeon)."]}